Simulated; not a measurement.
{"formula": "Rb3(B12H12)At", "space_group": "R-3m", "property": "electric field gradients and quadrupole couplings", "method": {"name": "r²SCAN", "program": "dft", "known_error": "In our tests on 74 crystals, 83 quadrupole couplings of various elements lay typically 10% from the measured ones, and within 25% four times in five, though small ones can be far off."}, "notes": ["The gradients are for atoms at rest. Vzz is the tensor's principal value of largest size. A coupling is the size of eQVzz/h, for the isotope's tabulated quadrupole moment Q (Stone, IAEA, INDC(NDS)-0833, 2021). A site's number counts its element's sites in the structure's order.", "Spin–orbit coupling is left out, which can move the gradients at and beside At. In our tests it moved some heavy elements' by next to nothing, and Bi's in Bi₂Se₃ by over half.", "We haven't compared a gradient at At with measurement, so the known error doesn't cover it.", "Our tests had no ²H.", "The remaining notes are on the crystal's structure and ground state.", "Nearly all the compounds of At from which the hull is built are copies of like elements' compounds, so a missing competing phase is likelier than usual.", "Spin–orbit coupling, left out unless a result names it, is strong in At. In our r²SCAN tests it raised four astatides' formation energies by 0.2 eV per At atom, lowered KAtF₄'s by as much, and narrowed the astatides' gaps by up to 0.9 eV.", "The gap in r²SCAN is typically 20 to 30% too narrow, by our tests.", "With spin–orbit coupling a gap in r²SCAN is usually too narrow, so it needn't be nearer the real one than the gap without."], "structure": {"cell": {"a": 10.507, "c": 11.559}, "sites": [["Rb", "9d", 0.5, 0, 0.5], ["B", "18h", 0.0563, 0.9437, 0.3837], ["B", "18h", 0.0912, 0.9088, 0.5275], ["H", "18h", 0.0964, 0.9036, 0.3015], ["H", "18h", 0.1559, 0.8441, 0.5478], ["At", "3a", 0, 0, 0]], "relaxed_in": "r²SCAN", "starting_structure": "a guess, made by putting other elements into another crystal's structure, with its cell estimated from like compounds, by learned potentials and a fit to DFT's volumes"}, "values": {"sites": {"Rb": {"Vzz_1e21_V_per_m2": -3.57, "asymmetry": 0.33, "isotope": "87Rb", "quadrupole_coupling_size_MHz": 11.5, "highest_NQR_line_MHz": 5.87}, "B1": {"Vzz_1e21_V_per_m2": -0.75, "asymmetry": 0.02, "Vzz_axis": "towards a neighbouring H", "isotope": "11B", "quadrupole_coupling_size_MHz": 0.732, "highest_NQR_line_MHz": 0.366}, "B2": {"Vzz_1e21_V_per_m2": -0.66, "asymmetry": 0.01, "Vzz_axis": "towards a neighbouring H", "isotope": "11B", "quadrupole_coupling_size_MHz": 0.652, "highest_NQR_line_MHz": 0.326}, "H1": {"Vzz_1e21_V_per_m2": 1.97, "asymmetry": 0.05, "isotope": "2H", "quadrupole_coupling_size_MHz": 0.136, "highest_NQR_line_MHz": 0.104}, "H2": {"Vzz_1e21_V_per_m2": 1.95, "asymmetry": 0.02, "isotope": "2H", "quadrupole_coupling_size_MHz": 0.135, "highest_NQR_line_MHz": 0.102}, "At": {"Vzz_1e21_V_per_m2": -7.16, "asymmetry": 0.0}}}, "ground_state": {"method": "r²SCAN", "program": "dft", "energy_above_hull_meV_per_atom": 6, "magnetic_order": "none"}, "notes_on_the_results": {"notes": ["By Löwdin's projections, B1's p orbital along the axis of Vzz holds 0.96 electrons, and the two across it 0.75 each on average; B2's p orbital along the axis of Vzz holds 0.95 electrons, and the two across it 0.75 each on average. These counts move charge from anions to cations, so they compare only between sites with like neighbours, and to about 0.03 electron. In our tests such counts followed large changes of a gradient, but not always those of about 10%."]}, "run_times": {"this_property": ["r²SCAN single point with electric field gradients (28 atoms, 112 k-points): 23 s on 4 vCPUs (Intel Xeon).", "r²SCAN single point (28 atoms, 112 k-points): 38 s on 4 vCPUs (Intel Xeon).", "Together these used 4.1 vCPU-minutes."]}}